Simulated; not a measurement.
{"title": "On BaF₂(111), one Ba atom takes 2 py", "sort": "ligand addition", "process": "A model of a step in thermal atomic layer etching. Materials and reagents are varied systematically, so this pair needn't be a known or workable etch.", "surface": "BaF₂(111). The reacting atom is one of the top Ba atoms, chosen for its low coordination. It starts with 7 F as neighbours, of which no F is terminal.", "notation": "Each energy is that of its equation's right side less the left, so it's negative where energy is released. What isn't in square brackets is a gas. py is pyridine.", "series": [{"series": "On fluorides and fluorinated surfaces, a metal atom takes 2 py", "what_changes": "the surface", "here": "BaF₂(111)"}, {"series": "On the (111) face of a fluorite difluoride, a metal atom takes 2 py", "what_changes": "the compound", "here": "BaF₂"}, {"series": "On BaF₂(111), one Ba atom takes 2 of a neutral base", "what_changes": "the ligand", "here": "py"}, {"series": "On BaF₂(111), one Ba atom takes one py after another", "what_changes": "their number", "here": 2}], "method": {"slab": "The slab was cut from the crystal, at r²SCAN+rVV10's lattice, as a stoichiometric and nonpolar one whose ending the learned potential PET-MAD chose. Both its sides were relaxed in r²SCAN+rVV10 before its lowest atoms were held. For this record DFT relaxed all but the 18 held atoms of the slab's 81 (Ba₂₇F₅₄), in a periodic cell of 13.07 by 13.07 Å at 60° (1.48 nm²) that is 27.5 Å high.", "dft": "Plane-wave PAW DFT in our DFT code, with a cutoff of 570 eV (around which the plane waves fade out), the Γ point alone, Gaussian smearing of 0.02 eV and a dipole correction. Each gas is one molecule in a box, at the same cutoff. Structures were converged on r²SCAN+rVV10's own forces, to 0.03 eV/Å unless a doubt says otherwise, by our optimiser, in which a learned potential only chooses the next point. Each energy is then a single point with a search for lower electronic states, magnetic ones included. The values in HSE06-D3(BJ), rev-vdW-DF2, RPBE and ωB97M-V are such single points on r²SCAN+rVV10's structures, and not those methods' own minima or saddles. RPBE has no dispersion term, so can put a state that dispersion binds, as it does a large adsorbed molecule, far too high.", "search": "Each changed surface was searched with the potential PET-MAD-S 1.6, learned from r²SCAN without spin, with D3(BJ) added, in 192 to 480 relaxations from random starts, short hot dynamics, ligands placed anew and hops of anions. Only forms in which every ligand is whole and bonded to the reacting atom, and no other metal atom has moved by over 1.6 Å, were counted. Those counts include a deeper search, from new starts and with more moves of anions, for the surface with 2 py on its Ba atom and the surface without its Ba atom and 2 F. The vacancy was also searched without the limit on moves, which gained 0.1 eV at most. Molecules' shapes and spins were searched with the learned potential OrbMol-v2. DFT relaxed the lowest one or few of each, and its own lowest is given. A lower form may exist.", "crystal": "The bulk crystal is BaF₂ in the space group Fm-3m, relaxed in r²SCAN+rVV10, with a 6×6×6 mesh of k-points."}, "known_errors": ["This sort of step hasn't been checked against measurements on surfaces.", "A search with twice the effort and another seed led DFT to a form of one of the changed surfaces over 0.1 eV lower in 11 of 46 repeated cases (by up to 1.33 eV). Those repeats were made without any deeper search. On halides, slabs with 1.5 to 2.1 times the atoms changed 12 cases' energies by 0.076 eV on average (2.1% of their mean size), and by at most 0.22. VASP, on the same structures and where it found the same total moments, changed 26 cases' energies by 0.035 eV on average (1.3% of their mean size), and by at most 0.18. A finer k-mesh changed 24 cases' energies by 0.007 eV on average (0.2% of their mean size), and by at most 0.08.", "With two or more ligands on the atom, one search alone can miss a far lower form. ", "Molecules and crystals passed our check of the changes between like cases, against measured or tabulated enthalpies, which include the vibrations that these energies lack. r²SCAN+rVV10's mean errors, with their shares of the enthalpies' mean size, were 0.17 eV (5%) for 19 sublimations of halides, 0.10 eV (9%) for 13 gaseous dimers and adducts, 0.31 eV (33%) for 9 gas reactions that each exchange two to four F for Cl (half of it from InF₃ alone) and 0.33 eV (35%) for 4 reactions that form gaseous acetylacetonates. In the first two groups its values mostly lie above the enthalpies. On r²SCAN+rVV10's structures the four shares were 4, 8, 50 and 52% in HSE06-D3(BJ); 11, 10, 39 and 46% in rev-vdW-DF2; 43, 42, 41 and 53% in RPBE; 4, 5, 35 and 24% in ωB97M-V.", "Energies are electronic ones, extrapolated to no smearing, with no zero-point, thermal or entropy terms and no spin–orbit coupling. They hold for this slab and coverage, and the slab's size wasn't varied for this case.", "These are differences between minima. No barrier was calculated, nor any decomposition of the ligands, and each gas is the one written molecule, though some would condense or form larger ones."], "values": [{"quantity": "energy to take up the last ligand", "definition": "[the surface with 1 py on its Ba atom] + pyridine → [the surface with 2 py on its Ba atom]", "eV": {"r²SCAN+rVV10": -0.52, "HSE06-D3(BJ)": -0.55, "rev-vdW-DF2": -0.41, "RPBE": 0.28, "ωB97M-V": -0.53}, "agreement": "The 4 methods with dispersion agree on the sign, and span 0.14 eV, or 27% of r²SCAN+rVV10's value. RPBE, without dispersion, has the opposite sign to r²SCAN+rVV10."}, {"quantity": "energy for the atom to leave with its ligands", "definition": "[the surface with 2 py on its Ba atom] → [the surface without its Ba atom and 2 F] + BaF₂(py)₂", "eV": {"r²SCAN+rVV10": 5.62, "HSE06-D3(BJ)": 5.65, "rev-vdW-DF2": 5.04, "RPBE": 3.2, "ωB97M-V": 5.81}, "agreement": "The 4 methods with dispersion agree on the sign, and span 0.77 eV, or 14% of r²SCAN+rVV10's value. RPBE, without dispersion, has the same sign as r²SCAN+rVV10."}, {"quantity": "energy for the atom to leave as its plain halide", "definition": "[the starting surface] → [the surface without its Ba atom and 2 F] + BaF₂", "eV": {"r²SCAN+rVV10": 5.99, "HSE06-D3(BJ)": 5.87, "rev-vdW-DF2": 5.5, "RPBE": 4.29, "ωB97M-V": 6.19}, "agreement": "The 4 methods with dispersion agree on the sign, and span 0.69 eV, or 12% of r²SCAN+rVV10's value. RPBE, without dispersion, has the same sign as r²SCAN+rVV10."}, {"quantity": "energy of the whole removal from this site", "definition": "[the starting surface] + 2 pyridine → [the surface without its Ba atom and 2 F] + BaF₂(py)₂", "eV": {"r²SCAN+rVV10": 4.54, "HSE06-D3(BJ)": 4.48, "rev-vdW-DF2": 4.16, "RPBE": 3.59, "ωB97M-V": 4.7}, "agreement": "The 4 methods with dispersion agree on the sign, and span 0.54 eV, or 12% of r²SCAN+rVV10's value. RPBE, without dispersion, has the same sign as r²SCAN+rVV10."}, {"quantity": "energy of the whole removal from the bulk crystal", "definition": "[one Ba atom's share of the bulk crystal] + 2 pyridine → BaF₂(py)₂", "eV": {"r²SCAN+rVV10": 2.59, "HSE06-D3(BJ)": 2.63, "rev-vdW-DF2": 2.35, "RPBE": 2.08, "ωB97M-V": 2.66}, "agreement": "The 4 methods with dispersion agree on the sign, and span 0.31 eV, or 12% of r²SCAN+rVV10's value. RPBE, without dispersion, has the same sign as r²SCAN+rVV10."}], "notes": ["In the search for the surface with 2 py on its Ba atom, the learned potential met a form 0.11 eV below its own lowest, in which a ligand was no longer bonded to the reacting atom, and which DFT didn't calculate. That form was passed over, so the state may be metastable."], "states": {"about": "All of these are r²SCAN+rVV10's, unless a key names another method. An atom's number is its place in the cell, and a bonded neighbour is any atom within about 1.3 times the sum of the covalent radii. A slab's gap and edges are those of the whole thin slab at its k-points, surface states and underside included, so they aren't the material's own. Where a molecule has no bound empty level, its LUMO is a state of its box. The dipole is the whole cell's, and is positive where its positive end is on top. Numbers differ from state to state. Positions are those of the reacting atom, its ligands and their bonded neighbours, or of the atoms around a vacancy, with the vacuum along +z.", "each": [{"state": "the starting surface", "formula": "Ba₂₇F₅₄", "bonded_neighbours_Å": {"Ba26": "F46 2.64, F64 2.64, F66 2.64, F72 2.64, F37 2.67, F51 2.67, F59 2.68"}, "bonds_that_tie_it_to_the_surface_Å": {"Ba26": [2.64, 2.64, 2.64, 2.64, 2.67, 2.67, 2.68]}, "bader_charges_e": {"Ba26": 1.72}, "gap_eV": {"r²SCAN+rVV10": 6.94, "HSE06-D3(BJ)": 7.97}, "band_edges_from_the_vacuum_eV": {"r²SCAN+rVV10": {"highest_filled": -7.68, "lowest_empty": -0.74}, "HSE06-D3(BJ)": {"highest_filled": -8.71, "lowest_empty": -0.74}}, "dipole_e_Å": 0.0, "positions_Å": "Ba26 4.36 7.55 13.90; F37 2.18 8.80 12.99; F46 4.36 7.55 11.26; F51 6.54 8.80 12.99; F59 4.36 5.03 12.99; F64 4.36 10.06 14.69; F66 2.18 6.29 14.70; F72 6.53 6.29 14.69"}, {"state": "the surface with 1 py on its Ba atom", "formula": "Ba₂₇C₅H₅NF₅₄", "other_starts_relaxed_by_dft_lie_higher_by_eV": [0.03], "bonded_neighbours_Å": {"Ba26": "F64 2.65, F72 2.65, F37 2.66, F51 2.68, F46 2.70, F66 2.72, F59 2.72, N82 3.24"}, "bonds_that_tie_it_to_the_surface_Å": {"Ba26": [2.65, 2.65, 2.66, 2.68, 2.7, 2.72, 2.72]}, "ligands'_bonds_to_metal_atoms_Å": ["py: N82–Ba26 3.24"], "rise_from_its_starting_place_Å": 0.1, "bader_charges_e": {"Ba26": 1.72, "N82": -1.26, "sum over the ligands": 0.01}, "gap_eV": {"r²SCAN+rVV10": 4.67, "HSE06-D3(BJ)": 5.87}, "dipole_e_Å": 0.32}, {"state": "the surface with 2 py on its Ba atom", "formula": "Ba₂₇C₁₀H₁₀N₂F₅₄", "other_starts_relaxed_by_dft_lie_higher_by_eV": [0.03, 0.05], "bonded_neighbours_Å": {"Ba26": "F72 2.66, F64 2.67, F37 2.67, F59 2.71, F51 2.71, F46 2.78, F66 2.78, N93 3.29, N82 3.30"}, "bonds_that_tie_it_to_the_surface_Å": {"Ba26": [2.66, 2.67, 2.67, 2.71, 2.71, 2.78, 2.78]}, "ligands'_bonds_to_metal_atoms_Å": ["py: N82–Ba26 3.30", "py: N93–Ba26 3.29"], "rise_from_its_starting_place_Å": 0.21, "bader_charges_e": {"Ba26": 1.72, "N82": -1.25, "N93": -1.25, "sum over the ligands": 0.03}, "gap_eV": {"r²SCAN+rVV10": 4.48, "HSE06-D3(BJ)": 5.68}, "band_edges_from_the_vacuum_eV": {"r²SCAN+rVV10": {"highest_filled": -6.21, "lowest_empty": -1.72}, "HSE06-D3(BJ)": {"highest_filled": -7.03, "lowest_empty": -1.35}}, "dipole_e_Å": 0.58, "positions_Å": "Ba26 4.40 7.52 14.11; F37 2.09 6.31 14.68; F46 4.37 7.54 11.33; F51 6.53 8.80 13.02; F59 4.36 5.04 13.02; F64 4.29 10.13 14.68; F66 2.18 8.80 13.03; F72 6.66 6.22 14.65; N82 6.21 8.68 16.61; C83 7.32 8.05 17.00; C84 8.30 8.64 17.79; C85 8.12 9.95 18.21; C86 6.95 10.61 17.84; C87 6.03 9.93 17.05; H88 7.43 7.04 16.64; H89 9.20 8.09 18.05; H90 8.87 10.45 18.81; H91 6.75 11.63 18.14; H92 5.11 10.40 16.72; N93 4.31 5.38 16.61; C94 3.14 4.90 17.04; C95 3.03 3.76 17.84; C96 4.19 3.09 18.21; C97 5.41 3.60 17.79; C98 5.41 4.74 17.00; H99 2.26 5.44 16.71; H100 2.05 3.41 18.14; H101 4.14 2.19 18.81; H102 6.34 3.12 18.06; H103 6.34 5.17 16.64"}, {"state": "pyridine", "formula": "C₅H₅N", "bader_charges_e": {"N1": -1.24}}, {"state": "the surface without its Ba atom and 2 F", "formula": "Ba₂₆F₅₂", "other_starts_relaxed_by_dft_lie_higher_by_eV": [0.3, 0.53], "bonded_neighbours_Å": {"F36": "Ba22 2.51, Ba24 2.61, Ba5 2.62", "F50": "Ba20 2.52, Ba26 2.61, Ba12 2.62", "F58": "Ba25 2.57, Ba19 2.57, Ba16 2.67", "F45": "Ba16 2.54, Ba5 2.54, Ba12 2.54", "F62": "Ba24 2.49, Ba26 2.49", "Ba22": "F36 2.51, F52 2.56, F28 2.57, F65 2.59, F43 2.64, F67 2.64", "Ba20": "F50 2.52, F52 2.55, F51 2.57, F64 2.59, F69 2.64, F67 2.64", "Ba25": "F56 2.52, F61 2.56, F58 2.57, F63 2.59, F66 2.63, F43 2.64"}, "gap_eV": {"r²SCAN+rVV10": 5.94, "HSE06-D3(BJ)": 6.9}, "dipole_e_Å": 0.22, "positions_Å": "Ba20 8.79 7.68 13.81; Ba22 13.00 7.68 13.81; Ba25 15.29 3.61 13.82; F36 15.06 8.87 12.99; F45 17.43 7.53 10.93; F50 6.73 8.87 12.99; F58 17.43 4.80 13.03; F62 17.43 10.73 15.13"}, {"state": "BaF₂(py)₂", "formula": "BaC₁₀H₁₀N₂F₂", "other_starts_relaxed_by_dft_lie_higher_by_eV": [0.05], "bonded_neighbours_Å": {"Ba1": "F3 2.32, F2 2.32, N4 2.79, N15 2.79"}, "bader_charges_e": {"Ba1": 1.62, "F2": -0.84, "F3": -0.84, "N4": -1.3, "N15": -1.3}, "homo_lumo_gap_eV": {"r²SCAN+rVV10": 4.03, "HSE06-D3(BJ)": 5.42}, "positions_Å": "Ba1 9.17 6.51 9.49; F2 9.64 7.45 11.56; F3 8.78 7.02 7.26; N4 7.68 8.88 9.55; C5 7.68 9.63 10.66; C6 7.22 10.94 10.67; C7 6.74 11.48 9.49; C8 6.75 10.71 8.34; C9 7.23 9.41 8.41; H10 8.10 9.15 11.54; H11 7.24 11.51 11.59; H12 6.37 12.50 9.46; H13 6.40 11.10 7.39; H14 7.31 8.76 7.54; N15 10.91 8.62 8.93; C16 11.43 9.34 9.93; C17 12.06 10.56 9.73; C18 12.14 11.06 8.43; C19 11.60 10.32 7.39; C20 10.99 9.11 7.68; H21 11.29 8.91 10.92; H22 12.46 11.11 10.57; H23 12.62 12.01 8.24; H24 11.63 10.68 6.37; H25 10.51 8.50 6.92"}, {"state": "BaF₂", "formula": "BaF₂", "bonded_neighbours_Å": {"Ba1": "F3 2.21, F2 2.21"}, "bader_charges_e": {"Ba1": 1.63, "F3": -0.81}}]}, "run_times": ["r²SCAN+rVV10 relaxation in our DFT code, with the learned potential PET-MAD choosing the steps, 12 runs (78 to 103 atoms): 27 to 159 s each on 16 vCPUs (AMD EPYC, Intel Xeon).", "r²SCAN+rVV10 single point in our DFT code, with a search for lower electronic states, 12 runs (78 to 103 atoms): 38 to 185 s each on 16 vCPUs (AMD EPYC, AMD EPYC 9755, Intel Xeon 6975P-C).", "search for low forms with the learned potential PET-MAD and D3(BJ), 7 runs (78 to 103 atoms): 840 to 2,888 s each on 16 vCPUs (AMD EPYC, Intel Xeon).", "search for low forms with the learned potential PET-MAD and D3(BJ) (81 atoms): 1,353 s on 32 vCPUs (AMD EPYC).", "rev-vdW-DF2 single point in our DFT code, with a search for lower electronic states, 5 runs (78 to 103 atoms): 28 to 104 s each on 16 vCPUs (AMD EPYC, Intel Xeon, Intel Xeon Platinum 8488C).", "RPBE single point in our DFT code, with a search for lower electronic states, 5 runs (78 to 103 atoms): 19 to 75 s each on 16 vCPUs (AMD EPYC, Intel Xeon).", "HSE06-D3(BJ) single point in our DFT code, with a search for lower electronic states, 2 runs (78 to 81 atoms): 11 to 14 s each on one H200.", "ωB97M-V single point in our DFT code, with a search for lower electronic states, 3 runs (78 to 81 atoms): 24 to 29 s each on one H200.", "HSE06-D3(BJ) single point in our DFT code, with a search for lower electronic states (92 atoms): 416 s on 16 vCPUs (Intel Xeon).", "ωB97M-V single point in our DFT code, with a search for lower electronic states (92 atoms): 1,300 s on 16 vCPUs (Intel Xeon 6975P-C).", "HSE06-D3(BJ) single point in our DFT code, with a search for lower electronic states, 2 runs (78 to 103 atoms): 15 to 19 s each on one H100.", "ωB97M-V single point in our DFT code, with a search for lower electronic states (103 atoms): 36 s on one H100.", "search for a molecule's low forms with the learned potential OrbMol-v2, 3 runs (3 to 25 atoms): 9 to 96 s each on 8 vCPUs (AMD EPYC, Intel Xeon).", "r²SCAN+rVV10 relaxation of a molecule in our DFT code, with the learned potential OrbMol-v2 choosing the steps, 4 runs (3 to 25 atoms): 15 to 208 s each on 16 vCPUs (AMD EPYC, Intel Xeon).", "r²SCAN+rVV10 single point of a molecule in our DFT code, with a search for lower electronic states, 2 runs (3 to 11 atoms): 32 to 74 s each on 8 vCPUs (AMD EPYC).", "rev-vdW-DF2 single point of a molecule in our DFT code, with a search for lower electronic states, 2 runs (3 to 11 atoms): 19 to 30 s each on 8 vCPUs (AMD EPYC).", "RPBE single point of a molecule in our DFT code, with a search for lower electronic states, 2 runs (3 to 11 atoms): 9 to 16 s each on 8 vCPUs (AMD EPYC).", "HSE06-D3(BJ) single point of a molecule in our DFT code, with a search for lower electronic states, 2 runs (3 to 11 atoms): 23 to 37 s each on 8 vCPUs (AMD EPYC).", "ωB97M-V single point of a molecule in our DFT code, with a search for lower electronic states, 2 runs (3 to 11 atoms): 58 to 92 s each on 8 vCPUs (AMD EPYC).", "r²SCAN+rVV10 single point of a molecule in our DFT code, with a search for lower electronic states, 2 runs (25 atoms): 158 to 254 s each on 16 vCPUs (AMD EPYC 9755, Intel Xeon).", "rev-vdW-DF2 single point of a molecule in our DFT code, with a search for lower electronic states (25 atoms): 55 s on 16 vCPUs (Intel Xeon 6975P-C).", "RPBE single point of a molecule in our DFT code, with a search for lower electronic states (25 atoms): 41 s on 16 vCPUs (Intel Xeon).", "HSE06-D3(BJ) single point of a molecule in our DFT code, with a search for lower electronic states (25 atoms): 88 s on 16 vCPUs (Intel Xeon).", "ωB97M-V single point of a molecule in our DFT code, with a search for lower electronic states (25 atoms): 272 s on 16 vCPUs (Intel Xeon 6975P-C).", "r²SCAN+rVV10 single point of the bulk crystal in our DFT code, with a search for lower electronic states (3 atoms): 4 s on 16 vCPUs (AMD EPYC).", "rev-vdW-DF2 single point of the bulk crystal in our DFT code, with a search for lower electronic states (3 atoms): 3 s on 16 vCPUs (AMD EPYC).", "RPBE single point of the bulk crystal in our DFT code, with a search for lower electronic states (3 atoms): 4 s on 16 vCPUs (AMD EPYC).", "HSE06-D3(BJ) single point of the bulk crystal in our DFT code, with a search for lower electronic states (3 atoms): 32 s on 16 vCPUs (AMD EPYC).", "ωB97M-V single point of the bulk crystal in our DFT code, with a search for lower electronic states (3 atoms): 19 s on one H200."]}